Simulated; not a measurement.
{"material": "amorphous SiO₂/largely crystalline HfO₂ with an oxide layer of 75% Y and 25% Ga", "family": "dipole layers between amorphous silica and largely crystalline hafnia", "design": {"dopant": "Ga", "codopant": "Y", "share": 75}, "added_cations_1e14_per_cm2": {"Ga": 1.81, "Y": 5.44}, "method": "Learned potentials made this structure. NEP89 quenched the two films, and PET-MAD relaxed them, and then, with every mass set to 25 u, melted the middle of the stack at 5000 K, held it at 3200 K for 4.5 ps, cooled it to 1400 K in 9 ps and then to 100 K, and relaxed it. r²SCAN at 500 eV (PAW, Γ point, dipole correction) then relaxed it for up to 12 steps, towards 0.12 eV/Å. Atoms tagged 0 stayed where the potentials put them, and those tagged 2 moved as one body. The undoped stacks' and crystalline oxides' values were calculated beforehand in the DFT code, with the same PAW files. A threshold shift is the vacuum step of a blank, which is the same stack with a layer of HfO₂, less this stack's.", "check_against_measurements": "This method missed its check: for six elements, differences between mean shifts were 0.32 V off, where 0.25 was allowed and predicting no change gives 0.44. That supports a large change's direction, and not its size. The other quantities are unchecked. No measured shift was compared for Ga. Measured with Y alone, in other stacks: −0.14 V for 0.1 nm of its oxide, and −0.22 V for 0.7 nm (Zheng et al., IEEE Transactions on Electron Devices, 2022).", "limits": "There is no silicon channel, gate metal or fixed charge, and the layer was put at the interface by hand. The potentials have no explicit long-range electrostatics. PET-MAD's energies favour large dipoles more than r²SCAN's do, so it probably exaggerates differences between layers. The slab's free faces can set its gap. The melt's height is fixed by an assumed volume for each oxide, which the added thickness mostly repeats.", "note": "This is one small glass. Its step scatters from glass to glass by 0.6 to 1.2 V, depending on the layer, so only the mean of many is a prediction. A state's shares are as the DFT code divides it among the atoms, and another division would give other shares.", "zero_of_the_shifts": "The blank only adds HfO₂ to HfO₂, which should shift nothing, yet its vacuum step lies 0.26 ± 0.05 V from that of the stack with no layer, for an unknown cause. So the zero of these shifts is unsure by about that much, and those from the blank were mostly more negative than the measured ones. This layer's mean shift is negative from the blank and positive from the stack with no layer, so the calculation doesn't show which way it moves a threshold.", "threshold_shift_of_all_cells_V": {"mean": -0.229, "standard_error": 0.067, "cells": 128, "mean_from_the_stack_with_no_layer": 0.036}, "r2SCAN": {"vacuum_step_hafnia_less_silica_eV": -2.116, "slab_gap_eV": 3.859, "highest_filled_state_shares": {"O": 0.94, "Si": 0.0, "Hf": 0.03, "Ga": 0.01, "Y": 0.02}, "lowest_empty_state_shares": {"O": 0.4, "Si": 0.0, "Hf": 0.6, "Ga": 0.0, "Y": 0.0}, "threshold_shift_V": 0.476, "largest_force_left_eV_per_angstrom": 0.111, "dopants": {"Ga": {"effective_coordination_number": 3.8, "oxygen_bond_angstrom": 1.856, "share_of_its_oxygens_on_Si": 0.5, "share_of_its_oxygens_on_Hf": 0.12}, "Y": {"effective_coordination_number": 5.39, "oxygen_bond_angstrom": 2.289, "share_of_its_oxygens_on_Si": 0.36, "share_of_its_oxygens_on_Hf": 0.55}}, "Si_O_Si_bridges": 43, "oxygens_on_one_Si": 10, "O_O_bonds": 0}, "HSE06_on_that_structure": {"vacuum_step_hafnia_less_silica_eV": -2.294, "slab_gap_eV": 4.863}, "structure_from_the_learned_potentials": {"cell_angstrom": [10.5, 10.5, 29.0], "elements": "O O Si O Si O Si O O O O Si O Si O O Si O O O O O O Si O O O O Si O O O Si Si Si O O Si O O Si O Si O O Si Si O O Si O Si Si O Si Si O O O O O O O O O O O Si O O Si Si O O Hf Hf O O O Hf Hf O O O O Hf Hf O Hf O Hf Hf O O O O O O O Hf Hf O O O O O O O O O Hf Hf O O O Hf Hf O O Hf O Hf O O O O Hf O Hf Hf O Hf Hf O O O O O Hf O Hf O O O O O O Ga Y O Y Y Y O Y O O Y O Ga O O O O", "tags": "00001100111011010101000000110000100001011011001110101111010001100100101011122122111212212221211121221111211112211212122221222111222112221212122111111111111111111111", "positions_angstrom": [[2.664, 7.051, 7.522], [5.564, 3.476, 7.994], [6.219, 0.589, 7.024], [2.446, 10.055, 8.934], [3.424, 4.974, 12.919], [7.914, 10.178, 10.236], [6.163, 3.412, 6.493], [1.375, 8.033, 5.489], [7.106, 8.934, 13.981], [6.591, 6.542, 10.151], [9.598, 8.762, 11.779], [8.824, 4.387, 7.311], [4.593, 5.506, 11.914], [4.649, 1.875, 11.111], [7.292, 1.156, 8.136], [0.201, 6.463, 12.162], [5.41, 6.345, 6.0], [4.101, 7.092, 9.904], [6.736, 7.254, 5.69], [0.036, 10.409, 9.998], [0.376, 8.959, 7.741], [8.032, 5.595, 7.991], [9.531, 3.603, 8.551], [0.558, 3.048, 8.573], [3.46, 4.846, 8.572], [6.916, 9.828, 6.289], [4.153, 4.223, 14.209], [5.476, 0.829, 10.153], [0.179, 8.973, 6.142], [4.008, 6.889, 5.306], [3.392, 2.081, 8.594], [5.607, 4.732, 5.676], [1.85, 2.602, 11.545], [7.649, 8.38, 6.481], [3.836, 6.4, 8.449], [9.908, 4.815, 6.17], [5.872, 1.86, 6.026], [9.315, 10.204, 11.058], [5.21, 6.528, 7.598], [1.013, 8.035, 10.11], [8.387, 2.268, 12.224], [7.77, 8.082, 8.091], [5.227, 6.74, 11.062], [9.153, 6.829, 10.0], [9.162, 8.438, 5.843], [3.307, 0.58, 7.971], [7.813, 6.776, 9.081], [9.249, 0.862, 12.167], [1.082, 2.93, 10.11], [0.934, 4.253, 6.065], [2.667, 6.157, 13.764], [4.21, 3.451, 8.857], [7.06, 0.997, 9.79], [7.757, 2.338, 13.736], [0.996, 9.384, 9.172], [5.939, 7.855, 13.889], [0.987, 2.714, 5.443], [4.679, 3.341, 10.384], [1.383, 4.032, 7.594], [1.86, 5.415, 5.432], [4.829, 0.07, 7.72], [2.368, 4.098, 12.059], [7.566, 2.195, 10.782], [2.594, 0.757, 6.516], [7.766, 3.491, 6.512], [9.262, 3.62, 11.95], [0.278, 0.039, 5.636], [2.464, 6.873, 5.902], [5.554, 7.776, 12.281], [0.528, 1.597, 7.825], [10.249, 7.483, 10.979], [1.073, 1.298, 6.295], [6.706, 3.447, 16.059], [1.951, 2.169, 18.691], [8.635, 5.413, 19.464], [2.501, 8.789, 23.274], [1.03, 8.792, 21.88], [3.056, 1.543, 11.249], [9.001, 8.8, 21.673], [2.503, 1.787, 23.273], [9.013, 8.728, 19.614], [10.134, 0.118, 20.111], [5.054, 0.066, 20.001], [1.355, 0.04, 23.694], [9.925, 1.608, 18.035], [2.502, 5.285, 23.271], [10.418, 3.538, 22.158], [0.222, 2.863, 16.061], [7.755, 5.29, 23.258], [3.8, 7.038, 23.644], [5.165, 7.039, 22.168], [3.689, 1.676, 19.547], [3.798, 0.038, 23.649], [7.483, 3.654, 19.762], [0.048, 8.792, 18.199], [1.979, 7.0, 16.366], [9.002, 1.789, 21.676], [7.39, 1.944, 18.0], [1.033, 5.288, 21.875], [5.162, 0.039, 22.17], [3.705, 5.46, 19.442], [4.609, 5.125, 17.669], [2.536, 10.324, 19.581], [1.925, 4.958, 18.57], [3.747, 8.793, 21.688], [1.857, 9.334, 14.435], [10.274, 6.918, 20.004], [4.889, 1.801, 17.951], [4.596, 3.585, 19.912], [6.277, 8.79, 21.874], [5.166, 3.538, 22.168], [0.571, 3.482, 17.956], [10.059, 3.506, 19.834], [6.279, 1.787, 21.881], [9.988, 5.374, 17.776], [10.42, 7.039, 22.156], [3.932, 8.788, 19.529], [9.052, 7.042, 23.626], [6.609, 0.037, 23.692], [7.754, 8.79, 23.26], [9.005, 5.291, 21.673], [6.203, 3.692, 18.042], [1.355, 3.539, 23.694], [9.05, 0.042, 23.636], [3.751, 1.786, 21.687], [1.88, 0.076, 16.723], [6.202, 0.196, 17.99], [7.424, 5.268, 17.796], [7.756, 1.788, 23.264], [10.417, 0.042, 22.161], [3.799, 3.535, 23.644], [3.408, 9.636, 15.71], [8.667, 1.841, 19.601], [6.279, 5.29, 21.874], [6.61, 3.543, 23.689], [1.357, 7.036, 23.689], [4.916, 7.038, 20.041], [9.05, 3.541, 23.629], [0.939, 6.855, 18.12], [3.751, 5.285, 21.687], [0.931, 0.195, 18.425], [1.033, 1.79, 21.879], [6.611, 7.041, 23.687], [4.013, 0.806, 15.073], [6.32, 6.433, 14.67], [4.587, 9.316, 17.64], [7.706, 10.287, 19.293], [8.358, 9.376, 15.218], [5.43, 2.403, 14.488], [9.245, 7.803, 15.619], [4.075, 6.045, 15.592], [1.059, 0.997, 14.673], [8.554, 1.954, 15.951], [1.067, 2.051, 12.822], [8.19, 5.874, 15.802], [4.581, 8.172, 14.812], [7.218, 10.438, 16.321], [0.837, 7.371, 14.457], [9.902, 5.386, 14.53], [10.053, 4.874, 12.845], [9.595, 0.239, 15.073], [2.572, 7.34, 19.182], [7.788, 7.239, 19.45], [5.319, 1.956, 12.521]]}, "structure_after_r2SCAN": {"cell_angstrom": [10.5, 10.5, 29.0], "elements": "O O Si O Si O Si O O O O Si O Si O O Si O O O O O O Si O O O O Si O O O Si Si Si O O Si O O Si O Si O O Si Si O O Si O Si Si O Si Si O O O O O O O O O O O Si O O Si Si O O Hf Hf O O O Hf Hf O O O O Hf Hf O Hf O Hf Hf O O O O O O O Hf Hf O O O O O O O O O Hf Hf O O O Hf Hf O O Hf O Hf O O O O Hf O Hf Hf O Hf Hf O O O O O Hf O Hf O O O O O O Ga Y O Y Y Y O Y O O Y O Ga O O O O", "tags": "00001100111011010101000000110000100001011011001110101111010001100100101011122122111212212221211121221111211112211212122221222111222112221212122111111111111111111111", "positions_angstrom": [[2.664, 7.051, 7.522], [5.564, 3.476, 7.994], [6.219, 0.589, 7.024], [2.446, 10.055, 8.934], [3.636, 5.198, 12.717], [7.908, 10.173, 10.292], [6.163, 3.412, 6.493], [1.375, 8.033, 5.489], [7.291, 9.268, 13.614], [6.681, 6.602, 10.087], [9.714, 8.771, 11.766], [8.824, 4.387, 7.311], [4.933, 5.655, 11.868], [4.648, 1.883, 11.137], [7.292, 1.156, 8.136], [0.328, 6.393, 12.037], [5.41, 6.345, 6.0], [4.123, 7.138, 9.868], [6.736, 7.254, 5.69], [0.033, 10.398, 9.936], [0.376, 8.959, 7.741], [8.032, 5.595, 7.991], [9.531, 3.603, 8.551], [0.558, 3.048, 8.573], [3.46, 4.846, 8.572], [6.916, 9.828, 6.289], [4.23, 4.409, 14.042], [5.438, 0.811, 10.167], [0.179, 8.973, 6.142], [4.008, 6.889, 5.306], [3.392, 2.081, 8.594], [5.607, 4.732, 5.676], [1.962, 2.987, 11.454], [7.649, 8.38, 6.481], [3.836, 6.4, 8.449], [9.908, 4.815, 6.17], [5.872, 1.86, 6.026], [9.356, 10.218, 11.032], [5.21, 6.528, 7.598], [1.101, 8.042, 10.089], [8.428, 2.368, 12.07], [7.77, 8.082, 8.091], [5.346, 6.907, 10.939], [9.246, 6.87, 9.928], [9.162, 8.438, 5.843], [3.307, 0.58, 7.971], [7.895, 6.793, 9.05], [9.416, 1.008, 12.012], [1.123, 3.034, 10.077], [0.934, 4.253, 6.065], [2.875, 6.422, 13.477], [4.21, 3.451, 8.857], [7.036, 0.966, 9.783], [7.799, 2.356, 13.578], [1.011, 9.373, 9.152], [6.114, 8.197, 13.568], [0.987, 2.714, 5.443], [4.694, 3.326, 10.378], [1.383, 4.032, 7.594], [1.86, 5.415, 5.432], [4.829, 0.07, 7.72], [2.663, 4.434, 11.682], [7.557, 2.207, 10.687], [2.594, 0.757, 6.516], [7.766, 3.491, 6.512], [9.128, 3.806, 11.858], [0.278, 0.039, 5.636], [2.464, 6.873, 5.902], [5.626, 8.093, 12.006], [0.528, 1.597, 7.825], [10.337, 7.46, 10.935], [1.073, 1.298, 6.295], [6.93, 3.864, 15.69], [2.146, 2.527, 18.254], [8.863, 5.779, 19.042], [2.704, 9.166, 22.819], [1.233, 9.169, 21.425], [3.002, 1.73, 11.452], [9.204, 9.177, 21.218], [2.705, 2.164, 22.818], [9.189, 9.096, 19.17], [10.311, 0.482, 19.678], [5.253, 0.449, 19.542], [1.558, 0.417, 23.239], [10.088, 2.0, 17.63], [2.704, 5.662, 22.816], [10.621, 3.915, 21.703], [0.548, 3.101, 15.681], [7.958, 5.667, 22.803], [4.003, 7.415, 23.188], [5.367, 7.416, 21.713], [3.892, 2.05, 19.07], [4.001, 0.415, 23.194], [7.702, 4.019, 19.35], [0.215, 9.156, 17.779], [2.222, 7.469, 15.982], [9.204, 2.166, 21.221], [7.529, 2.287, 17.605], [1.236, 5.665, 21.42], [5.365, 0.416, 21.715], [3.89, 5.845, 19.018], [4.824, 5.502, 17.282], [2.728, 10.707, 19.148], [2.139, 5.334, 18.106], [3.95, 9.17, 21.233], [1.95, 9.575, 14.005], [10.489, 7.285, 19.564], [5.045, 2.148, 17.428], [4.812, 3.942, 19.462], [6.48, 9.167, 21.419], [5.368, 3.915, 21.712], [0.788, 3.854, 17.523], [10.278, 3.875, 19.42], [6.482, 2.164, 21.426], [10.192, 5.726, 17.354], [10.623, 7.416, 21.701], [4.096, 9.155, 19.084], [9.255, 7.419, 23.171], [6.812, 0.414, 23.237], [7.957, 9.168, 22.804], [9.208, 5.668, 21.218], [6.416, 4.09, 17.65], [1.557, 3.916, 23.239], [9.253, 0.419, 23.181], [3.954, 2.163, 21.232], [1.956, 0.299, 16.335], [6.373, 0.532, 17.582], [7.612, 5.666, 17.424], [7.959, 2.165, 22.809], [10.619, 0.419, 21.706], [4.002, 3.912, 23.188], [3.446, 9.842, 15.305], [8.838, 2.209, 19.178], [6.482, 5.667, 21.418], [6.813, 3.92, 23.234], [1.56, 7.414, 23.234], [5.104, 7.419, 19.594], [9.252, 3.918, 23.174], [1.12, 7.238, 17.685], [3.954, 5.662, 21.232], [1.099, 0.583, 18.03], [1.236, 2.167, 21.424], [6.814, 7.418, 23.232], [3.853, 1.11, 14.716], [6.47, 6.77, 14.333], [4.758, 9.656, 17.222], [7.891, 10.647, 18.881], [8.594, 9.675, 14.822], [5.502, 2.6, 14.398], [9.44, 8.063, 15.174], [4.285, 6.389, 15.266], [1.312, 1.308, 14.359], [8.761, 2.235, 15.601], [1.012, 2.975, 12.784], [8.341, 6.12, 15.386], [4.772, 8.522, 14.488], [7.428, 10.724, 15.956], [0.951, 7.588, 14.048], [10.101, 5.461, 14.366], [10.4, 4.642, 12.792], [9.842, 0.53, 14.784], [2.751, 7.705, 18.761], [7.993, 7.591, 19.082], [5.397, 1.941, 12.498]]}, "run_times": ["melt and quench of 2 cells with the learned potential PET-MAD, 64 runs (164 atoms): 2,831 to 5,038 s each on 4 vCPUs (AMD EPYC, Intel Xeon).", "r²SCAN relaxation, 128 runs (164 atoms): 103 to 878 s each on 16 vCPUs (AMD EPYC, Intel Xeon).", "HSE06 single point, 4 runs (164 atoms): 434 to 702 s each on 16 vCPUs (AMD EPYC, Intel Xeon)."]}